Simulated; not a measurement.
{"material": "A free film of layered hexagonal (P6₃/mmc) GaN with (0001) faces, 10 layers of cations thick, at its crystal's own lattice, bare", "series": ["A free film of layered hexagonal (P6₃/mmc) GaN with (0001) faces, at its crystal's own lattice, bare. What changes is the thickness.", "A free film of a compound in the phase layered hexagonal (P6₃/mmc) with (0001) faces, 10 layers of cations thick, at its crystal's own lattice, bare. What changes is the compound."], "method": "Plane-wave PAW DFT in VASP 6.6.1, with static nuclei and a 600 eV cutoff, on a neutral periodic film of Ga10N10 with 14 Å of vacuum and a dipole correction. It was cut from the crystal's r²SCAN+rVV10 structure (indexed on a cell of 3.314, 3.314 and 4.694 Å at 90.0°, 90.0° and 120.0°), with a face of 3.314 × 3.314 Å at 60.0°. Energies are on a 3×6 k-mesh that is shifted off Γ. Levels are on a 6×6 one with Γ, which can miss a band's edge, and so are HSE06's energies, as differences from r²SCAN+rVV10's. One-shot HSE06 is HSE06's energy and levels on r²SCAN+rVV10's orbitals, without self-consistency. There is no vibrational energy, substrate or electrode. The learned potential PET-MAD, with an electrostatic term of ours, relaxed 114 arrangements of a face on 1 cut between the layers of cations, with the inside held, and then 10 whole films. With its steps, r²SCAN+rVV10 relaxed 1 structure. No larger cell was searched, and no other phase unless the film fell into it. Every atom was free, with no symmetry. The other functionals' values are single points on that structure and on its crystal's. By our own marks, a film keeps its phase if at most a twentieth of its middle layers' bonds break, as few are new, and as vectors they lie within 0.28 Å of the crystal's on average. A bond that moves by over 1.2 Å counts as broken.", "known_errors": ["r²SCAN+rVV10's bare surface energies, as means over Wulff shapes, against 17 measured on oxides, nearly all by calorimetry on powders: 28% off on average (our mark is 25%), and 7 are too large in size; the changes between them are 79% off (mark 50%), and 37 of 49 go the right way. This missed our marks. The measurements disagree too: monoclinic ZrO2 has 3.45 J/m² by its heat of solution (Radha et al., 2009), and 1.93 by that of adsorbing water (Drazin and Castro, 2015).", "r²SCAN+rVV10's shifts of the outer atoms, against 18 from diffraction on TiO2, Al2O3, MgO and ZnO: 64% off on average (our mark is 40%), and 12 are too large in size; 16 of 18 have the right sign. This missed our marks.", "The crystals' ionisation energies in HSE06, one-shot or self-consistent, against 9 from photoemission on oxides and GaN: 7% off on average (our mark is 10%), and 3 are too large in size; the changes between them are 71% off (mark 50%), and 24 of 27 go the right way. This missed our marks.", "A search with twice the effort, from another seed, found a lower form, by over 0.02 J/m², in 0 of 40 bare films that keep their phase. The largest gain was 0.00 J/m², or 0% of their mean surface energy.", "The records give the forms so found, but a film with no such start may have missed as much.", "In PBEsol, Quantum ESPRESSO's energies for each area differ from VASP's by 1.1% on average, in 82 of our bare films.", "On average over the 22 of our bare GaN films that had both, one-shot HSE06 differs from self-consistent HSE06 by 0.2% in the energy for each area, +0.15 eV (+2.4%) in the ionisation energy and -0.00 eV (-0.1%) in the gap."], "thickness_at_the_crystal's_density_nm": 2.35, "r²SCAN+rVV10_phase": "Of the 30 bonds that its middle has as cut, it has broken 0, and it has made 0 new. As vectors they lie 0.00 Å from the crystal's. The coordination there is 3.5. So it keeps its phase.", "energies": {"about": "The film's energy over that of its crystal, for the area of its two faces, so it's their mean.", "surface_energy_J_per_m2": {"r²SCAN+rVV10": 0.641, "r²SCAN": 0.408, "PBEsol": 0.398, "LDA": 0.527, "one-shot HSE06": 0.319, "spread_as_percent_of_the_main_value": 50}, "the_compound's_usual_phase": "wurtzite (P6₃mc)", "the_film's_energy_over_that_phase's_crystal_meV_per_cation": {"r²SCAN+rVV10": 567.4, "r²SCAN": 546.7, "PBEsol": 518.1, "LDA": 549.4, "one-shot HSE06": 532.6}, "its_own_crystal's_part_of_that_meV_per_cation": {"r²SCAN+rVV10": 491.3, "r²SCAN": 498.2, "PBEsol": 470.8, "LDA": 486.9, "one-shot HSE06": 494.8}}, "r²SCAN+rVV10_stress": {"about": "The film's stress beyond its crystal's, as the mean of its two faces. It's positive where a face would shrink, and x is along the cell's first axis.", "surface_stress_N_per_m": {"xx": 2.1, "yy": 2.11, "xy": -0.01}}, "levels_eV": {"the_top's_vacuum_over_the_bottom's": {"r²SCAN+rVV10": 0.0, "r²SCAN": 0.01, "PBEsol": 0.0, "LDA": 0.0}, "about_the_edges": "Against the vacuum beside each face. The film's own edges are its last filled and first empty levels, wherever in the film they lie. The crystal's edges are those of the bulk, placed by the mean potential at the middle layers' cations, so they leave out surface states and confinement.", "the_film's_own_edges": {"r²SCAN+rVV10": {"top": {"ionisation_energy": 5.3, "electron_affinity": 3.22}, "bottom": {"ionisation_energy": 5.29, "electron_affinity": 3.22}, "gap": 2.07}, "one-shot HSE06": {"top": {"ionisation_energy": 5.74, "electron_affinity": 2.91}, "bottom": {"ionisation_energy": 5.73, "electron_affinity": 2.9}, "gap": 2.83}}, "the_crystal's_edges": {"r²SCAN+rVV10": {"top": {"ionisation_energy": 5.01, "electron_affinity": 3.16}, "bottom": {"ionisation_energy": 5.01, "electron_affinity": 3.16}, "gap": 1.85}, "one-shot HSE06": {"top": {"ionisation_energy": 5.47, "electron_affinity": 2.85}, "bottom": {"ionisation_energy": 5.47, "electron_affinity": 2.84}, "gap": 2.63}}}, "r²SCAN+rVV10_structure": {"about": "Coordinations are Hoppe's effective ones, with their weighted bond lengths. An anion's charge is Bader's, with its hydrogens'. A face's anions are those down to 1.2 Å under its outer layer of cations.", "space_group_within_0.05_A": "C2/m", "its_cut_leaves_two_like_faces": true, "the_crystal": {"coordination": 3.5, "bond_A": 1.94, "bader_charge_e": 1.67, "anions": ["2 N on 5 cations at 2.09 Å, -1.67 e"]}, "layers_of_cations_from_the_top": {"coordination": [3.4, 3.5, 3.5, 3.5, 3.5, 3.5, 3.5, 3.5, 3.5, 3.4], "bond_A": [1.933, 1.943, 1.941, 1.94, 1.94, 1.94, 1.94, 1.941, 1.943, 1.933], "bader_charge_e": [1.62, 1.67, 1.67, 1.67, 1.67, 1.67, 1.67, 1.67, 1.67, 1.62]}, "spacings_between_them_A": [2.254, 2.364, 2.339, 2.349, 2.35, 2.348, 2.34, 2.364, 2.254], "their_changes_from_the_crystal's_percent": [-4.0, 0.7, -0.3, 0.1, 0.1, 0.0, -0.3, 0.7, -4.0], "each_face's_anions_and_any_foreign_ones_inside": {"top": ["1 N on 4 cations at 2.01 Å, -1.61 e"], "bottom": ["1 N on 4 cations at 2.01 Å, -1.61 e"]}, "cell_A": [[3.314, 0.0, 0.0], [1.657, 2.87, 0.0], [0.0, 0.0, 35.1]], "fractional_positions": {"N": "0.3292 0.3410 0.8000; 0.6624 0.6740 0.7339; 0.3290 0.3394 0.6671; 0.6624 0.6708 0.6003; 0.3302 0.3343 0.5335; 0.6656 0.6640 0.4665; 0.3345 0.3280 0.3997; 0.6693 0.6598 0.3329; 0.3370 0.3257 0.2661; 0.6706 0.6588 0.2000", "Ga": "0.6625 0.6743 0.7986; 0.3291 0.3406 0.7344; 0.6623 0.6727 0.6670; 0.3291 0.3374 0.6004; 0.6634 0.6677 0.5335; 0.3322 0.3306 0.4665; 0.6678 0.6614 0.3996; 0.3360 0.3265 0.3330; 0.6702 0.6590 0.2656; 0.3372 0.3256 0.2014"}}, "run_times": ["a crystal's r²SCAN+rVV10 relaxation in VASP, with steps from PET-MAD, 2 runs (4 atoms): 391 to 715 s each on 8 vCPUs (AMD EPYC).", "a search of the faces with the learned potential PET-MAD, 2 runs (20 atoms): 62 to 68 s each on 16 vCPUs (AMD EPYC).", "a film's r²SCAN+rVV10 relaxation in VASP, with steps from PET-MAD (20 atoms): 1,006 s on 16 vCPUs (AMD EPYC).", "a film's single points in VASP, in r²SCAN+rVV10, r²SCAN, PBEsol and the LDA, with Bader's charges by critic2 (20 atoms): 456 s on 16 vCPUs (Intel Xeon).", "a film's one-shot HSE06 single point in VASP, after one in r²SCAN+rVV10 (20 atoms): 1,274 s on 16 vCPUs (AMD EPYC).", "a crystal's single points in VASP, in r²SCAN+rVV10, r²SCAN, PBEsol and the LDA, with Bader's charges by critic2, 3 runs (4 atoms): 137 to 389 s each on 8 vCPUs (AMD EPYC).", "a crystal's one-shot HSE06 single point in VASP, after one in r²SCAN+rVV10, 3 runs (4 atoms): 320 to 575 s each on 8 vCPUs (AMD EPYC)."]}